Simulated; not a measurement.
{"formula": "Ca2Ni3IrP4", "space_group": "P-4m2", "property": "plasma frequency and Fermi velocity", "method": {"name": "r²SCAN", "program": "The DFT code and BoltzTraP2 26.3.1", "known_error": "In our tests on 28 metals, its plasma frequencies missed the measured ones by 13% in the median and were mostly too high, most of all in the magnets Fe and FeSn, at 1.7 and 2.6 times the measured."}, "notes": ["BoltzTraP2 interpolated the bands from 3159 irreducible k-points. The sums over the Fermi surface are at 300 K, without spin–orbit coupling. The plasma frequency is Drude's, unscreened. All electrons are taken to have one mean free path λ, which isn't calculated. Correlations that make electrons heavier are left out.", "These are the figures of the magnetic order that is given, and can change much with that order.", "The remaining notes are on the crystal's structure and ground state.", "r²SCAN can give a metal moments that are too large, or that the real one lacks, and can choose the wrong order."], "caution": "The crystal's structure or ground state is in some doubt; see the notes after the results.", "values": {"plasma_frequency_eV": 2.94, "rms_fermi_velocity_1e5_m_per_s": 3.45, "resistivity_times_mean_free_path_1e-16_ohm_m2": 25.4, "lowest_plasma_frequency_eV": 2.88, "highest_plasma_frequency_eV": 2.97, "resistivity_times_mean_free_path_along_best_axis_1e-16_ohm_m2": 24.3, "resistivity_times_mean_free_path_along_worst_axis_1e-16_ohm_m2": 28.0}, "structure": {"cell": {"a": 3.959, "c": 9.374}, "sites": [["Ca", "2g", 0, 0.5, 0.2608], ["Ni", "1a", 0, 0, 0], ["Ni", "2g", 0, 0.5, 0.6162], ["Ir", "1b", 0.5, 0.5, 0], ["P", "1c", 0.5, 0.5, 0.5], ["P", "1d", 0, 0, 0.5], ["P", "2g", 0, 0.5, 0.8584]], "relaxed_in": "r²SCAN", "starting_structure": "a calculated one from the Alexandria database"}, "ground_state": {"method": "r²SCAN", "program": "dft", "energy_above_hull_meV_per_atom": 73, "magnetic_order": "antiferromagnetic", "kind_of_order_is_decided_in_this_method": false}, "notes_on_the_results": {"notes": ["The plasma frequency is 2.97 eV in the ab plane and 2.88 along c, with a root mean square of 2.94. On their own k-mesh, these sums have 0.41 states per eV and atom at the Fermi level.", "The resistivity times λ is 24.3 × 10⁻¹⁶ Ω m² in the ab plane and 28.0 along c, with a harmonic mean of 25.4.", "The remaining notes are on the crystal's structure and ground state.", "The magnetic order is undecided, since the lowest states are too close to rank with confidence."]}, "run_times": {"this_property": ["r²SCAN single point with band energies, 21 runs (20 atoms, 400 k-points, spin-polarised): from 48 s (bands at 30 k-points) to 3.5 min (bands at 395 k-points) on 16 vCPUs (AMD EPYC), summing to 48 min.", "BoltzTraP2, band interpolation and Boltzmann transport, 6 runs (20 atoms, 14 bands): from 4 s (30 irreducible k-points) to 1.8 min (3,159 irreducible k-points) on 4 vCPUs, summing to 2.4 min.", "Together these used 13 vCPU-hours."]}}